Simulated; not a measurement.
{"material": "amorphous SiO₂/largely crystalline HfO₂ with an oxide layer of 50% Ca and 50% V", "family": "dipole layers between amorphous silica and largely crystalline hafnia", "design": {"dopant": "V", "codopant": "Ca", "share": 50}, "added_cations_1e14_per_cm2": {"Ca": 3.63, "V": 3.63}, "method": "Learned potentials made this structure. NEP89 quenched the two films, and PET-MAD relaxed them, and then, with every mass set to 25 u, melted the middle of the stack at 5000 K, held it at 3200 K for 4.5 ps, cooled it to 1400 K in 9 ps and then to 100 K, and relaxed it. r²SCAN at 500 eV (PAW, Γ point, dipole correction) then relaxed it for up to 12 steps, towards 0.12 eV/Å. Atoms tagged 0 stayed where the potentials put them, and those tagged 2 moved as one body. The undoped stacks' and crystalline oxides' values were calculated beforehand in the DFT code, with the same PAW files. A threshold shift is the vacuum step of a blank, which is the same stack with a layer of HfO₂, less this stack's.", "check_against_measurements": "This method missed its check: for six elements, differences between mean shifts were 0.32 V off, where 0.25 was allowed and predicting no change gives 0.44. That supports a large change's direction, and not its size. The other quantities are unchecked. No measured shift was compared for Ca. No measured shift was compared for V.", "limits": "There is no silicon channel, gate metal or fixed charge, and the layer was put at the interface by hand. The potentials have no explicit long-range electrostatics. PET-MAD's energies favour large dipoles more than r²SCAN's do, so it probably exaggerates differences between layers. The slab's free faces can set its gap. The melt's height is fixed by an assumed volume for each oxide, which the added thickness mostly repeats.", "note": "This is one small glass. Its step scatters from glass to glass by 0.6 to 1.2 V, depending on the layer, so only the mean of many is a prediction. A state's shares are as the DFT code divides it among the atoms, and another division would give other shares.", "zero_of_the_shifts": "The blank only adds HfO₂ to HfO₂, which should shift nothing, yet its vacuum step lies 0.26 ± 0.05 V from that of the stack with no layer, for an unknown cause. So the zero of these shifts is unsure by about that much, and those from the blank were mostly more negative than the measured ones.", "threshold_shift_of_all_cells_V": {"mean": -0.454, "standard_error": 0.074, "cells": 126, "mean_from_the_stack_with_no_layer": -0.197}, "r2SCAN": {"vacuum_step_hafnia_less_silica_eV": -1.109, "slab_gap_eV": 1.797, "highest_filled_state_shares": {"O": 0.95, "Si": 0.0, "Hf": 0.05, "Ca": 0.0, "V": 0.0}, "lowest_empty_state_shares": {"O": 0.24, "Si": 0.0, "Hf": 0.03, "Ca": 0.0, "V": 0.73}, "threshold_shift_V": -0.593, "largest_force_left_eV_per_angstrom": 0.051, "dopants": {"Ca": {"effective_coordination_number": 4.32, "oxygen_bond_angstrom": 2.316, "share_of_its_oxygens_on_Si": 0.5, "share_of_its_oxygens_on_Hf": 0.31}, "V": {"effective_coordination_number": 3.95, "oxygen_bond_angstrom": 1.728, "share_of_its_oxygens_on_Si": 0.28, "share_of_its_oxygens_on_Hf": 0.44}}, "Si_O_Si_bridges": 42, "oxygens_on_one_Si": 12, "O_O_bonds": 0}, "structure_from_the_learned_potentials": {"cell_angstrom": [10.5, 10.5, 29.0], "elements": "O O O O O Si Si Si Si O Si Si O O O O O O O O Si Si O O Si Si O O O O Si O O Si Si O O Si O O Si Si Si Si O Si O O O O O O Si Si O O O Si O O O O O Si O O O O O Si O O Hf O Hf Hf Hf Hf O O O O O O O O O O O Hf O O O O O O O O O O O O O O Hf Hf Hf O O O O O Hf Hf Hf O O O O O Hf Hf Hf Hf Hf Hf O Hf O Hf Hf O O O O O Hf Hf O O Hf O O O O Ca O O O Ca O O Ca O V V O Ca O O O O V O O V", "tags": "0110100111100100111001010110001111000011111110111000011100000000001110012211112111212112212221211212122112122121212112121221222211221111212221121111111111111111111111", "positions_angstrom": [[1.5, 6.109, 8.491], [9.533, 5.426, 9.166], [10.249, 9.534, 11.781], [9.453, 1.032, 5.164], [6.744, 9.044, 18.012], [4.208, 8.184, 6.17], [9.647, 2.476, 5.959], [6.385, 8.921, 16.424], [10.478, 9.332, 10.165], [3.959, 9.529, 10.631], [8.257, 4.466, 9.366], [3.072, 6.487, 8.358], [7.533, 4.379, 7.861], [7.371, 6.283, 12.994], [8.498, 3.562, 5.546], [2.8, 2.696, 7.484], [2.26, 1.504, 9.795], [1.059, 3.296, 11.192], [3.772, 2.76, 11.566], [9.347, 2.106, 7.522], [7.524, 4.675, 6.274], [9.923, 3.217, 11.516], [7.769, 8.031, 7.603], [1.988, 1.161, 12.485], [6.704, 9.218, 7.633], [10.49, 6.638, 8.781], [5.474, 4.191, 13.047], [3.265, 4.152, 5.399], [8.193, 6.123, 5.89], [9.105, 8.671, 5.363], [2.248, 2.211, 11.24], [5.432, 9.688, 13.154], [9.531, 0.083, 9.579], [6.294, 0.258, 12.411], [9.963, 10.041, 5.676], [0.976, 9.902, 5.156], [5.645, 8.907, 6.448], [2.952, 1.328, 8.348], [6.011, 0.553, 10.824], [9.762, 1.706, 12.135], [4.75, 2.77, 12.87], [2.818, 8.384, 10.681], [9.445, 0.22, 12.558], [2.353, 1.289, 14.062], [10.057, 7.8, 9.842], [2.338, 2.895, 5.927], [7.876, 10.462, 12.596], [3.332, 7.048, 9.869], [7.11, 4.98, 10.404], [3.351, 7.867, 7.523], [0.69, 3.065, 5.795], [9.98, 10.101, 7.298], [4.397, 5.188, 6.037], [5.069, 10.274, 9.767], [5.928, 9.13, 9.031], [1.507, 2.188, 15.075], [5.934, 4.643, 5.834], [2.359, 10.478, 5.772], [3.961, 5.355, 7.606], [3.424, 9.337, 5.35], [2.252, 0.192, 7.404], [2.692, 1.472, 5.177], [4.458, 0.77, 8.612], [8.807, 7.499, 6.496], [10.143, 7.243, 7.359], [4.354, 6.725, 5.422], [1.578, 9.22, 9.949], [5.182, 6.483, 11.674], [6.044, 1.773, 13.064], [9.003, 0.622, 8.079], [7.481, 0.161, 7.65], [2.542, 8.009, 12.216], [3.933, 5.056, 23.415], [5.083, 3.305, 23.84], [7.872, 8.654, 19.679], [3.578, 6.396, 16.758], [10.495, 7.1, 17.406], [2.941, 3.096, 16.216], [10.332, 3.314, 23.844], [0.594, 1.224, 18.254], [5.334, 5.524, 17.186], [3.197, 0.748, 17.587], [2.64, 3.312, 23.79], [3.107, 4.889, 15.554], [5.403, 5.056, 22.026], [2.475, 10.3, 14.708], [7.267, 6.798, 20.076], [5.402, 8.558, 22.023], [10.329, 10.314, 23.838], [5.24, 0.361, 18.542], [7.887, 10.312, 23.789], [7.929, 8.562, 21.832], [5.404, 1.559, 22.021], [2.218, 3.307, 18.004], [2.638, 10.309, 23.786], [6.642, 10.389, 20.166], [3.851, 5.071, 19.112], [2.682, 1.564, 21.831], [9.627, 8.318, 18.828], [2.68, 8.563, 21.826], [9.883, 9.988, 16.852], [5.08, 10.308, 23.836], [5.077, 6.806, 23.838], [4.877, 2.954, 16.776], [3.059, 9.53, 16.53], [1.268, 10.314, 22.313], [5.347, 3.846, 18.568], [7.931, 5.06, 21.834], [10.328, 6.811, 23.84], [9.25, 3.154, 19.749], [7.886, 6.815, 23.789], [8.457, 6.688, 16.895], [6.521, 3.308, 22.314], [7.927, 1.76, 19.742], [1.271, 3.315, 22.315], [8.689, 1.656, 15.685], [7.327, 4.643, 18.058], [7.932, 1.564, 21.833], [3.89, 10.178, 19.87], [7.89, 3.312, 23.791], [1.884, 4.987, 19.386], [3.93, 8.557, 23.412], [9.181, 8.561, 23.417], [8.452, 4.963, 19.721], [6.517, 6.808, 22.314], [9.184, 5.061, 23.418], [2.636, 6.813, 23.782], [3.936, 1.558, 23.414], [1.676, 6.893, 20.201], [2.494, 1.64, 19.462], [6.519, 10.31, 22.314], [0.152, 8.563, 22.027], [6.675, 3.431, 20.194], [6.79, 1.637, 18.088], [9.152, 0.071, 19.607], [5.1, 9.969, 16.457], [9.184, 1.563, 23.418], [2.656, 8.599, 19.646], [0.154, 1.567, 22.027], [2.682, 5.058, 21.829], [1.266, 6.812, 22.311], [10.141, 5.572, 18.838], [10.013, 10.337, 14.075], [0.152, 5.062, 22.025], [4.434, 2.157, 19.364], [1.153, 8.501, 13.855], [7.368, 4.748, 15.378], [3.18, 7.821, 15.385], [1.49, 3.216, 20.285], [4.568, 7.783, 13.435], [7.522, 9.672, 15.518], [3.799, 2.205, 14.128], [9.198, 5.653, 14.204], [0.083, 7.164, 15.402], [7.033, 5.804, 16.622], [9.027, 0.07, 15.55], [6.088, 7.442, 15.861], [6.617, 2.511, 15.506], [1.418, 8.946, 17.866], [8.976, 3.197, 10.137], [3.797, 8.137, 18.018], [1.339, 10.213, 20.084], [0.085, 10.237, 18.665], [9.532, 4.328, 12.56], [1.785, 6.137, 17.607], [6.376, 5.442, 11.986]]}, "structure_after_r2SCAN": {"cell_angstrom": [10.5, 10.5, 29.0], "elements": "O O O O O Si Si Si Si O Si Si O O O O O O O O Si Si O O Si Si O O O O Si O O Si Si O O Si O O Si Si Si Si O Si O O O O O O Si Si O O O Si O O O O O Si O O O O O Si O O Hf O Hf Hf Hf Hf O O O O O O O O O O O Hf O O O O O O O O O O O O O O Hf Hf Hf O O O O O Hf Hf Hf O O O O O Hf Hf Hf Hf Hf Hf O Hf O Hf Hf O O O O O Hf Hf O O Hf O O O O Ca O O O Ca O O Ca O V V O Ca O O O O V O O V", "tags": "0110100111100100111001010110001111000011111110111000011100000000001110012211112111212112212221211212122112122121212112121221222211221111212221121111111111111111111111", "positions_angstrom": [[1.5, 6.109, 8.491], [9.524, 5.455, 9.168], [10.165, 9.612, 11.785], [9.453, 1.032, 5.164], [6.654, 9.758, 17.786], [4.208, 8.184, 6.17], [9.647, 2.476, 5.959], [6.269, 9.644, 16.207], [10.454, 9.356, 10.177], [3.958, 9.529, 10.633], [8.196, 4.566, 9.352], [3.072, 6.487, 8.358], [7.533, 4.379, 7.861], [7.548, 6.477, 12.793], [8.498, 3.562, 5.546], [2.8, 2.696, 7.484], [2.252, 1.565, 9.77], [0.97, 3.488, 10.945], [3.7, 3.106, 11.41], [9.347, 2.106, 7.522], [7.524, 4.675, 6.274], [9.874, 3.33, 11.404], [7.769, 8.031, 7.603], [1.947, 1.491, 12.376], [6.704, 9.218, 7.633], [10.494, 6.653, 8.785], [5.406, 4.562, 12.927], [3.265, 4.152, 5.399], [8.193, 6.123, 5.89], [9.105, 8.671, 5.363], [2.205, 2.467, 11.095], [5.3, 10.127, 13.228], [9.512, 0.095, 9.574], [6.21, 0.566, 12.371], [9.963, 10.041, 5.676], [0.976, 9.902, 5.156], [5.645, 8.907, 6.448], [2.952, 1.328, 8.348], [5.94, 0.665, 10.768], [9.786, 1.798, 11.949], [4.695, 3.129, 12.707], [2.79, 8.411, 10.68], [9.359, 0.373, 12.455], [2.27, 1.752, 13.93], [10.061, 7.816, 9.855], [2.338, 2.895, 5.927], [7.785, 10.685, 12.496], [3.292, 7.06, 9.878], [7.038, 5.201, 10.309], [3.351, 7.867, 7.523], [0.69, 3.065, 5.795], [9.98, 10.101, 7.298], [4.397, 5.188, 6.037], [5.06, 10.279, 9.761], [5.941, 9.139, 9.043], [1.416, 2.746, 14.839], [5.934, 4.643, 5.834], [2.359, 10.478, 5.772], [3.961, 5.355, 7.606], [3.424, 9.337, 5.35], [2.252, 0.192, 7.404], [2.692, 1.472, 5.177], [4.458, 0.77, 8.612], [8.807, 7.499, 6.496], [10.143, 7.243, 7.359], [4.354, 6.725, 5.422], [1.555, 9.267, 9.962], [5.322, 6.974, 11.639], [6.004, 2.149, 12.845], [9.003, 0.622, 8.079], [7.481, 0.161, 7.65], [2.483, 8.103, 12.222], [3.763, 5.77, 23.214], [4.913, 4.019, 23.639], [7.706, 9.351, 19.479], [3.376, 6.93, 16.665], [10.314, 7.798, 17.28], [2.824, 3.601, 16.056], [10.162, 4.029, 23.643], [0.416, 1.856, 18.013], [5.246, 6.186, 16.832], [3.026, 1.499, 17.267], [2.47, 4.027, 23.589], [2.931, 5.433, 15.437], [5.233, 5.77, 21.825], [2.296, 10.788, 14.615], [7.064, 7.512, 19.887], [5.232, 9.272, 21.822], [10.159, 11.028, 23.638], [5.127, 1.102, 18.312], [7.717, 11.026, 23.588], [7.759, 9.276, 21.631], [5.234, 2.274, 21.82], [2.043, 3.953, 17.801], [2.468, 11.024, 23.585], [6.451, 11.104, 19.948], [3.662, 5.804, 18.734], [2.512, 2.279, 21.63], [9.53, 9.022, 18.798], [2.51, 9.278, 21.626], [9.654, 10.537, 16.755], [4.91, 11.022, 23.635], [4.907, 7.52, 23.637], [4.794, 3.594, 16.569], [2.928, 10.127, 16.423], [1.098, 11.029, 22.112], [5.202, 4.552, 18.324], [7.761, 5.775, 21.633], [10.158, 7.525, 23.639], [9.08, 3.883, 19.576], [7.716, 7.529, 23.588], [8.236, 7.483, 16.987], [6.351, 4.023, 22.113], [7.783, 2.485, 19.554], [1.101, 4.029, 22.114], [8.758, 2.329, 15.448], [7.165, 5.322, 17.875], [7.762, 2.278, 21.632], [3.674, 10.92, 19.541], [7.72, 4.026, 23.59], [1.662, 5.663, 19.18], [3.76, 9.272, 23.211], [9.011, 9.275, 23.216], [8.262, 5.682, 19.539], [6.347, 7.522, 22.114], [9.014, 5.775, 23.217], [2.466, 7.527, 23.581], [3.766, 2.272, 23.214], [1.518, 7.573, 20.002], [2.336, 2.326, 19.212], [6.349, 11.024, 22.113], [-0.018, 9.278, 21.826], [6.494, 4.136, 19.986], [6.7, 2.349, 17.857], [8.98, 0.788, 19.449], [4.933, 10.613, 16.322], [9.014, 2.278, 23.217], [2.503, 9.264, 19.475], [-0.016, 2.281, 21.826], [2.512, 5.772, 21.628], [1.096, 7.526, 22.11], [9.989, 6.256, 18.712], [9.899, 10.667, 14.006], [-0.018, 5.776, 21.824], [4.283, 2.873, 19.121], [1.118, 8.875, 13.814], [7.464, 5.446, 15.271], [3.04, 8.385, 15.3], [1.335, 3.892, 20.078], [4.506, 8.168, 13.422], [7.315, 10.562, 15.336], [3.748, 2.604, 13.98], [9.372, 5.911, 14.008], [-0.118, 7.657, 15.299], [6.952, 6.527, 16.436], [8.936, 0.708, 15.406], [6.096, 8.168, 15.594], [6.631, 3.187, 15.387], [1.273, 9.611, 17.71], [8.82, 3.273, 10.12], [3.636, 8.715, 17.892], [1.166, 10.908, 19.907], [-0.084, 10.895, 18.536], [9.53, 4.406, 12.494], [1.543, 6.762, 17.418], [6.387, 5.78, 11.877]]}, "run_times": ["melt and quench of 2 cells with the learned potential PET-MAD, 64 runs (166 atoms): 2,355 to 5,177 s each on 4 vCPUs (AMD EPYC, Intel Xeon).", "r²SCAN relaxation, 128 runs (166 atoms): 123 to 894 s each on 16 vCPUs (AMD EPYC, Intel Xeon).", "HSE06 single point, 4 runs (166 atoms): 862 to 1,132 s each on 16 vCPUs (Intel Xeon)."]}